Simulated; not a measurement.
{"material": "amorphous SiO₂/largely crystalline HfO₂ with an oxide layer of 75% Dy and 25% Ba", "family": "dipole layers between amorphous silica and largely crystalline hafnia", "design": {"dopant": "Dy", "codopant": "Ba", "share": 25}, "added_cations_1e14_per_cm2": {"Ba": 1.81, "Dy": 5.44}, "method": "Learned potentials made this structure. NEP89 quenched the two films, and PET-MAD relaxed them, and then, with every mass set to 25 u, melted the middle of the stack at 5000 K, held it at 3200 K for 4.5 ps, cooled it to 1400 K in 9 ps and then to 100 K, and relaxed it. r²SCAN in our DFT code at 500 eV (PAW, Γ point, dipole correction) then relaxed it for up to 12 steps, towards 0.12 eV/Å. Atoms tagged 0 stayed where the potentials put them, and those tagged 2 moved as one body. The undoped stacks' and crystalline oxides' values were calculated beforehand in our DFT code, with the same PAW files. A threshold shift is the vacuum step of a blank, which is the same stack with a layer of HfO₂, less this stack's. The learned potential is poor for open 4f shells, so it melted Y in place of Dy, and only the DFT relaxation tells the two apart. There Dy is trivalent, with its 4f electrons held in the core, so their levels are left out of the gap.", "check_against_measurements": "This method missed its check: for six elements, differences between mean shifts were 0.32 V off, where 0.25 was allowed and predicting no change gives 0.44. That supports a large change's direction, and not its size. The other quantities are unchecked. No measured shift was compared for Ba. Measured with Dy alone, in other stacks: about −0.25 V from a 1 nm cap, of which an unknown share reached the interface (Van Elshocht et al., Journal of Vacuum Science and Technology B 27, 209, 2009).", "limits": "There is no silicon channel, gate metal or fixed charge, and the layer was put at the interface by hand. The potentials have no explicit long-range electrostatics. PET-MAD's energies favour large dipoles more than r²SCAN's do, so it probably exaggerates differences between layers. The slab's free faces can set its gap. The melt's height is fixed by an assumed volume for each oxide, which the added thickness mostly repeats.", "note": "This is one small glass. Its step scatters from glass to glass by 0.6 to 1.2 V, depending on the layer, so only the mean of many is a prediction. A state's shares are as our DFT code divides it among the atoms, and another division would give other shares.", "caution": "Some of these results are doubtful; see the notes after them.", "zero_of_the_shifts": "The blank only adds HfO₂ to HfO₂, which should shift nothing, yet its vacuum step lies 0.26 ± 0.05 V from that of the stack with no layer, for an unknown cause. So the zero of these shifts is unsure by about that much, and those from the blank were mostly more negative than the measured ones.", "threshold_shift_of_all_cells_V": {"mean": -0.667, "standard_error": 0.075, "cells": 128, "mean_from_the_stack_with_no_layer": -0.402}, "r2SCAN": {"vacuum_step_hafnia_less_silica_eV": 0.543, "slab_gap_eV": 4.19, "highest_filled_state_shares": {"O": 0.95, "Si": 0.0, "Hf": 0.05, "Dy": 0.0, "Ba": 0.0}, "lowest_empty_state_shares": {"O": 0.66, "Si": 0.15, "Hf": 0.02, "Dy": 0.11, "Ba": 0.06}, "threshold_shift_V": -0.997, "largest_force_left_eV_per_angstrom": 0.05, "dopants": {"Ba": {"effective_coordination_number": 5.38, "oxygen_bond_angstrom": 2.695, "share_of_its_oxygens_on_Si": 0.5, "share_of_its_oxygens_on_Hf": 0.6}, "Dy": {"effective_coordination_number": 5.18, "oxygen_bond_angstrom": 2.252, "share_of_its_oxygens_on_Si": 0.58, "share_of_its_oxygens_on_Hf": 0.54}}, "Si_O_Si_bridges": 41, "oxygens_on_one_Si": 14, "O_O_bonds": 0}, "structure_from_the_learned_potentials": {"cell_angstrom": [10.5, 10.5, 30.0], "elements": "O O Si Si Si O O O Si O O Si O O Si O Si O Si Si O O O O O Si O Si O O O O Si O Si Si O O Si O O O O Si O O O O O O Si O O Si O O O O O O Si O Si O Si Si O O O Si Si O O O O O O O Hf O O Hf O Hf O Hf Hf O Hf O Hf Hf O O Hf O O O Hf O O O O O O Hf O O Hf O O Hf O O Hf O Hf O Hf O Hf Hf Hf O Hf O Hf O O O Hf O O O O O O O O O Hf O O Hf O O Dy Ba O O O O Dy Dy O Ba O Dy O O Dy Dy O", "tags": "1110001110011001101110100001111000000010001001111010111100111110101110002211112111212211122112112221222112211121111121111221221112121211221111121111111111111111111", "positions_angstrom": [[3.656, 0.387, 10.575], [10.412, 1.071, 10.067], [10.08, 4.548, 12.189], [5.177, 0.056, 7.216], [10.236, 8.836, 7.602], [8.065, 0.122, 8.915], [8.283, 1.044, 16.651], [7.793, 5.556, 17.288], [7.402, 0.562, 12.233], [1.141, 4.42, 7.995], [4.697, 5.555, 6.035], [1.028, 6.82, 11.252], [8.661, 10.389, 11.415], [2.021, 5.082, 5.631], [1.091, 3.98, 6.429], [4.633, 2.42, 12.682], [5.964, 3.26, 12.338], [6.965, 6.523, 7.179], [9.322, 10.389, 9.924], [4.672, 4.09, 9.617], [1.074, 6.336, 9.714], [5.476, 10.496, 8.779], [8.206, 6.837, 9.603], [4.266, 1.364, 6.817], [8.49, 2.088, 7.186], [3.159, 6.142, 6.161], [2.283, 10.496, 5.845], [5.064, 10.061, 10.302], [2.373, 7.564, 11.656], [2.069, 2.219, 10.861], [3.502, 9.486, 12.964], [9.384, 10.019, 6.806], [2.674, 8.983, 6.359], [4.204, 9.258, 6.936], [2.622, 1.268, 6.829], [8.585, 3.684, 6.842], [8.774, 4.814, 8.023], [2.877, 6.382, 7.748], [2.99, 1.573, 9.68], [6.706, 0.15, 6.61], [2.934, 7.616, 5.477], [1.292, 8.655, 7.19], [7.255, 2.209, 12.128], [8.154, 0.487, 7.337], [1.854, 2.555, 6.25], [0.513, 1.69, 16.07], [3.247, 4.882, 9.789], [7.677, 0.284, 13.831], [4.632, 7.187, 13.086], [9.471, 7.399, 7.409], [9.65, 4.664, 15.062], [7.084, 4.106, 6.252], [7.524, 7.638, 12.072], [0.495, 1.938, 11.282], [6.088, 10.496, 11.464], [4.626, 8.537, 10.666], [10.009, 3.853, 5.996], [5.543, 4.683, 8.399], [10.12, 7.601, 11.405], [8.78, 5.406, 11.793], [8.616, 6.947, 11.172], [10.026, 3.838, 13.654], [4.116, 1.657, 15.872], [2.164, 1.002, 8.389], [3.831, 8.166, 12.06], [2.068, 5.464, 8.812], [0.636, 1.333, 12.776], [4.154, 2.587, 9.252], [0.513, 4.61, 15.949], [8.352, 6.4, 8.041], [6.032, 5.204, 6.925], [10.206, 9.215, 9.182], [9.254, 3.284, 22.878], [1.749, 10.145, 22.26], [4.768, 6.624, 18.809], [9.594, 10.326, 18.907], [5.548, 2.346, 16.225], [7.73, 8.692, 17.453], [3.191, 8.545, 22.708], [7.077, 3.243, 18.24], [2.94, 7.926, 20.795], [8.694, 8.5, 19.308], [9.833, 8.628, 24.523], [5.715, 3.67, 21.577], [1.779, 1.55, 24.184], [2.96, 1.508, 22.522], [3.397, 8.558, 18.88], [4.898, 5.698, 21.64], [6.3, 7.167, 17.267], [4.008, 3.327, 22.674], [8.566, 1.366, 22.674], [0.594, 10.463, 20.452], [10.499, 8.5, 20.469], [6.69, 4.701, 23.419], [5.86, 10.463, 21.498], [2.267, 5.046, 20.634], [9.645, 6.978, 22.637], [7.092, 7.691, 24.449], [5.816, 6.565, 23.498], [5.055, 9.211, 19.897], [9.76, 10.12, 22.383], [1.384, 3.5, 22.385], [1.86, 8.596, 24.338], [6.773, 2.003, 22.043], [1.736, 3.497, 18.732], [0.506, 6.871, 24.098], [1.603, 6.76, 22.399], [4.583, 1.464, 20.886], [5.794, 7.327, 20.568], [10.057, 5.073, 20.84], [1.772, 4.976, 24.407], [3.339, 5.075, 18.832], [6.874, 0.846, 19.483], [8.534, 3.545, 15.53], [1.744, 3.022, 16.801], [4.704, 8.652, 17.188], [8.599, 5.188, 22.639], [9.623, 3.338, 18.824], [8.509, 1.561, 18.619], [4.766, 3.875, 19.681], [0.92, 6.726, 20.373], [2.903, 5.121, 22.699], [0.391, 3.333, 24.079], [6.393, 8.09, 15.251], [8.262, 8.488, 23.044], [9.775, 1.368, 24.366], [6.783, 4.009, 16.406], [7.526, 8.98, 20.86], [9.023, 6.092, 14.745], [7.259, 10.281, 23.042], [0.628, 3.279, 20.415], [9.796, 5.159, 24.419], [9.697, 1.658, 20.758], [5.276, 8.336, 22.261], [7.289, 6.806, 22.04], [2.451, 7.343, 15.308], [3.821, 6.712, 23.76], [4.187, 10.469, 22.946], [4.52, 0.266, 15.151], [7.491, 4.477, 20.833], [8.49, 5.007, 19.162], [3.251, 4.483, 16.941], [2.073, 6.835, 18.623], [0.567, 10.218, 23.972], [5.61, 4.07, 10.928], [1.823, 1.634, 20.764], [5.063, 1.926, 18.832], [3.32, 5.125, 14.351], [3.354, 1.587, 17.31], [0.921, 5.489, 12.222], [3.006, 2.439, 14.958], [5.696, 5.652, 15.916], [4.099, 8.528, 15.004], [9.477, 1.637, 14.72], [1.99, 9.89, 19.041], [0.343, 7.356, 16.512], [10.232, 3.346, 11.154], [6.89, 6.504, 13.768], [9.783, 6.689, 18.908], [7.252, 6.903, 19.257], [6.815, 10.157, 15.9], [3.038, 1.112, 12.983], [6.282, 4.357, 13.487]]}, "structure_after_r2SCAN": {"cell_angstrom": [10.5, 10.5, 30.0], "elements": "O O Si Si Si O O O Si O O Si O O Si O Si O Si Si O O O O O Si O Si O O O O Si O Si Si O O Si O O O O Si O O O O O O Si O O Si O O O O O O Si O Si O Si Si O O O Si Si O O O O O O O Hf O O Hf O Hf O Hf Hf O Hf O Hf Hf O O Hf O O O Hf O O O O O O Hf O O Hf O O Hf O O Hf O Hf O Hf O Hf Hf Hf O Hf O Hf O O O Hf O O O O O O O O O Hf O O Hf O O Dy Ba O O O O Dy Dy O Ba O Dy O O Dy Dy O", "tags": "1110001110011001101110100001111000000010001001111010111100111110101110002211112111212211122112112221222112211121111121111221221112121211221111121111111111111111111", "positions_angstrom": [[3.612, 0.443, 10.536], [10.374, 1.068, 9.99], [9.847, 4.527, 12.043], [5.177, 0.056, 7.216], [10.236, 8.836, 7.602], [8.065, 0.122, 8.915], [7.881, 1.152, 16.423], [7.317, 5.687, 16.946], [7.29, 0.502, 12.18], [1.141, 4.42, 7.995], [4.697, 5.555, 6.035], [0.832, 6.792, 11.155], [8.609, 10.391, 11.399], [2.021, 5.082, 5.631], [1.091, 3.98, 6.429], [4.516, 2.383, 12.575], [5.858, 3.213, 12.343], [6.965, 6.523, 7.179], [9.305, 10.374, 9.924], [4.664, 4.127, 9.633], [0.962, 6.297, 9.627], [5.476, 10.496, 8.779], [8.085, 6.909, 9.541], [4.266, 1.364, 6.817], [8.49, 2.088, 7.186], [3.159, 6.142, 6.161], [2.283, 10.496, 5.845], [4.966, 10.043, 10.255], [2.186, 7.52, 11.508], [1.986, 2.305, 10.775], [3.299, 9.466, 12.719], [9.384, 10.019, 6.806], [2.674, 8.983, 6.359], [4.204, 9.258, 6.936], [2.622, 1.268, 6.829], [8.585, 3.684, 6.842], [8.774, 4.814, 8.023], [2.877, 6.382, 7.748], [2.959, 1.636, 9.663], [6.706, 0.15, 6.61], [2.934, 7.616, 5.477], [1.292, 8.655, 7.19], [7.146, 2.159, 12.096], [8.154, 0.487, 7.337], [1.854, 2.555, 6.25], [0.169, 1.704, 15.936], [3.241, 4.935, 9.817], [7.463, 0.21, 13.768], [4.41, 7.143, 12.876], [9.471, 7.399, 7.409], [9.325, 4.716, 14.864], [7.084, 4.106, 6.252], [7.336, 7.667, 11.982], [0.409, 1.988, 11.185], [6.004, 10.392, 11.419], [4.449, 8.519, 10.48], [10.009, 3.853, 5.996], [5.543, 4.683, 8.399], [9.948, 7.596, 11.34], [8.571, 5.389, 11.607], [8.438, 6.964, 11.118], [9.682, 3.823, 13.488], [3.716, 1.739, 15.624], [2.164, 1.002, 8.389], [3.637, 8.139, 11.859], [2.068, 5.464, 8.812], [0.53, 1.387, 12.662], [4.124, 2.644, 9.228], [0.218, 4.71, 15.694], [8.352, 6.4, 8.041], [6.032, 5.204, 6.925], [10.206, 9.215, 9.182], [8.727, 3.453, 22.556], [1.221, 10.314, 21.938], [4.296, 6.791, 18.488], [9.079, 10.468, 18.64], [5.2, 2.324, 15.935], [7.282, 8.815, 17.188], [2.664, 8.714, 22.386], [6.594, 3.398, 17.91], [2.433, 8.089, 20.461], [8.22, 8.638, 19.035], [9.306, 8.798, 24.201], [5.216, 3.858, 21.31], [1.252, 1.719, 23.862], [2.433, 1.678, 22.2], [2.912, 8.729, 18.564], [4.379, 5.886, 21.33], [5.863, 7.26, 17.003], [3.481, 3.496, 22.352], [8.039, 1.535, 22.352], [0.083, 10.618, 20.134], [10.006, 8.646, 20.182], [6.163, 4.87, 23.097], [5.319, 10.622, 21.189], [1.756, 5.216, 20.312], [9.118, 7.148, 22.315], [6.565, 7.861, 24.127], [5.289, 6.734, 23.176], [4.549, 9.373, 19.586], [9.232, 10.289, 22.061], [0.857, 3.67, 22.063], [1.333, 8.766, 24.016], [6.248, 2.164, 21.699], [1.283, 3.659, 18.444], [-0.022, 7.04, 23.776], [1.075, 6.929, 22.077], [4.044, 1.61, 20.554], [5.293, 7.494, 20.263], [9.54, 5.249, 20.519], [1.244, 5.145, 24.085], [2.883, 5.234, 18.545], [6.372, 0.982, 19.137], [8.242, 3.633, 15.43], [1.368, 3.104, 16.564], [4.311, 8.843, 16.897], [8.072, 5.357, 22.317], [9.151, 3.521, 18.501], [8.031, 1.735, 18.392], [4.291, 4.066, 19.424], [0.432, 6.884, 20.036], [2.376, 5.29, 22.377], [-0.136, 3.502, 23.757], [6.029, 8.178, 15.016], [7.734, 8.657, 22.722], [9.248, 1.537, 24.044], [6.354, 4.109, 16.029], [7.006, 9.129, 20.541], [8.71, 6.134, 14.494], [6.732, 10.451, 22.72], [0.12, 3.456, 20.099], [9.268, 5.328, 24.097], [9.154, 1.834, 20.414], [4.749, 8.505, 21.939], [6.763, 6.973, 21.724], [2.064, 7.425, 15.017], [3.294, 6.881, 23.438], [3.66, 10.638, 22.624], [3.998, 0.341, 14.85], [6.99, 4.629, 20.514], [7.998, 5.16, 18.853], [2.941, 4.513, 16.7], [1.61, 6.985, 18.279], [0.04, 10.387, 23.65], [5.584, 4.11, 10.958], [1.277, 1.8, 20.446], [4.629, 2.142, 18.539], [2.887, 5.205, 14.141], [2.968, 1.662, 17.06], [0.692, 5.467, 12.127], [2.644, 2.553, 14.701], [5.23, 5.772, 15.612], [3.754, 8.569, 14.768], [9.09, 1.696, 14.635], [1.47, 10.02, 18.714], [-0.074, 7.516, 16.203], [10.089, 3.356, 10.99], [6.547, 6.563, 13.639], [9.313, 6.84, 18.565], [6.778, 7.032, 18.962], [6.364, 10.27, 15.788], [2.863, 1.102, 12.874], [6.172, 4.244, 13.568]]}, "notes_on_the_results": {"known_limit": "Where our DFT code holds a lanthanide's 4f shell in the core, it uses pslibrary's PAW files with an added f projector. That projector was set by agreement with VASP, so a repeat in VASP isn't wholly independent. "}, "run_times": ["melt and quench of 2 cells with the learned potential PET-MAD, 64 runs (163 atoms): 2,041 to 4,757 s each on 4 vCPUs (AMD EPYC, Intel Xeon).", "r²SCAN relaxation in our DFT code, 128 runs (163 atoms): 119 to 1,450 s each on 16 vCPUs (AMD EPYC, Intel Xeon).", "HSE06 single point in our DFT code, 4 runs (163 atoms): 458 to 1,595 s each on 16 vCPUs (AMD EPYC, Intel Xeon)."]}